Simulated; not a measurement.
{"formula": "Ba3SrAs2N", "space_group": "Immm", "property": "magnetic moments under pressure", "method": {"name": "r²SCAN+rVV10, from cells of slightly less and more volume with the shape and atoms relaxed, at 0 K", "program": "dft", "known_error": "In our tests of r²SCAN on three strongly magnetic metals, the net moment's fall with pressure was within 12% of the measured one in two of them, but three times too small in YFe₂, and in 29 crystals whose d ln m/d ln V was 1 or more, another meta-GGA found no magnetic order in half, and typically differed by a factor of two in the rest."}, "caution": "Some of these results are doubtful; see the notes after them.", "structure": {"cell": {"a": 4.939, "b": 5.127, "c": 17.211}, "sites": [["Ba", "2a", 0, 0, 0], ["Ba", "4j", 0.5, 0, 0.172], ["Sr", "2c", 0.5, 0.5, 0], ["As", "4j", 0.5, 0, 0.366], ["N", "2b", 0, 0.5, 0.5]], "relaxed_in": "r²SCAN+rVV10", "starting_structure": "a calculated one from the Alexandria database"}, "values": {"log_moment_slope_with_log_volume": null, "hydrostatic_bulk_modulus_GPa": 35.8}, "ground_state": {"method": "r²SCAN+rVV10", "program": "dft", "energy_above_hull_meV_per_atom": 70, "magnetic_order": "antiferromagnetic", "kind_of_order_is_decided_in_this_method": false}, "notes_on_the_results": {"notes": ["With 2% less and more volume (steps of 0.02 in ln V), and the shape and atoms relaxed, in the same magnetic order, the pressure changes by +0.72 and −0.72 GPa, which is a bulk modulus of 35.8 GPa. Each 1% of volume changes a by 0.65%, b by 0.20% and c by 0.15%.", "The moments are too weak for a slope, at 0.044 μB per atom. From the squeezed cell to the stretched one, the integral of the spin density's size is 0.000, 0.044 and 0.059 μB per atom.", "Its elastic constants give a hydrostatic bulk modulus of 39.3 GPa instead, so the modulus and any slopes are rough.", "The remaining notes are on the crystal's structure and ground state.", "The magnetic order is undecided, since the lowest states are too close to rank with confidence. Only some starts reach its moments, and DFT often gives such a metal moments that the real one lacks, so this one's may not be real."]}, "run_times": {"this_property": ["r²SCAN+rVV10 relaxation in a fixed cell, 11 runs (28 atoms, 108 k-points, spin-polarised): from 1.8 min (1 step) to 7.8 min (3 steps) on 16 vCPUs (Intel Xeon), summing to 47 min."]}}